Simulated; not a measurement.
{"formula": "ReAlSi", "space_group": "P4/nmm", "property": "refractive index and optical absorption", "method": {"name": "r²SCAN by independent particles, moved to HSE06's gap, without excitons, local fields, phonons or spin–orbit coupling", "program": "dft", "known_error": "In our tests on 54 crystals with direct gaps over 1.2 eV, it missed the refractive index measured below the gap by 3% on average, while Abbe numbers were about a quarter too high, and absorption near the edge was often only half the measured."}, "notes": ["If p, d or f levels of Re form a band edge, spin–orbit coupling mixes them, which can shrink the spread between polarisations.", "The onsets share the error of HSE06's gap. In our tests on 150 semiconductors to which it gave 1 to 4 eV, HSE06 missed the measured gap by 0.3 eV on average, and was up to about 1 eV too narrow in ionic ones.", "The remaining notes are on the crystal's structure and ground state.", "In an intermetallic compound, boride, carbide or silicide of a transition metal, the gap in r²SCAN can be too wide as well as too narrow."], "caution": "Some of these results are doubtful; see the notes after them.", "values": {"refractive_index_at_long_wavelengths": 3.95, "electronic_permittivity": 15.6, "refractive_index_at_589_nm": 4.41, "refractive_index_at_589_nm_by_polarisation": {"across c": 4.23, "along c": 4.79}, "birefringence_at_long_wavelengths": 0.237, "birefringence_at_589_nm": 0.561, "abbe_number": null, "onset_of_direct_absorption_at_1_per_μm_eV": 1.66, "onset_above_band_gap_eV": 0.64, "onset_of_direct_absorption_at_10_per_μm_eV": 2.48, "direct_absorption_at_589_nm_per_μm": 7.9, "efficiency_of_an_ideal_solar_cell_0.5_μm_thick_by_direct_absorption_percent": 15.3}, "structure": {"origin_choice": 2, "cell": {"a": 3.174, "c": 8.043}, "sites": [["Re", "2c", 0.25, 0.25, 0.2314], ["Al", "2c", 0.25, 0.25, 0.5896], ["Si", "2c", 0.25, 0.25, 0.9152]], "relaxed_in": "r²SCAN", "starting_structure": "a calculated one from the Open Quantum Materials Database"}, "ground_state": {"method": "r²SCAN", "program": "dft", "energy_above_hull_meV_per_atom": 0, "magnetic_order": "none"}, "notes_on_the_results": {"notes": ["Every transition is moved up by 0.34 eV, which makes the least direct gap 1.64 eV, as in HSE06. The band gap in HSE06 is 1.02 eV, and without phonons nothing is absorbed between the two.", "The transition across r²SCAN's least direct gap, at Γ, is allowed: its Kane energy 2|p|²/m is 3.98 eV, as a mean over polarisations (6.0 across c and 0.00 along c). That is summed over the 2 transitions within about 0.03 eV of the lowest.", "Some polarisation reaches 1 per μm at 1.65 eV, and at 2.02 eV all of them do, a spread of 0.37 eV. By axis, it is first reached at 1.65 eV across c and 2.02 eV along c.", "Up to 9 eV, the mean ε₂, smoothed by 0.1 eV, has peaks of 26 at 4.9 eV and 26 at 6.2 eV.", "Light of 589 nm lies above the direct gap, so the index there is the real part of a complex one, which we haven't tested and which can change fast with the wavelength. The mean index rises by 0.3519 from 656 to 486 nm, for an Abbe number of 9.7, which doesn't count, since the crystal absorbs at or near those wavelengths.", "Sunlight (AM1.5G) offers 47.2 mA/cm² above the band gap of 1.02 eV, of which a film 500 nm thick on a mirror, with no reflection at its front, absorbs 23.5 by direct transitions. With only the radiative loss of a perfect absorber with that gap, a film's efficiency would be 15.3%. With so indirect a gap a real film also absorbs with a phonon's help, as silicon does, and could be far more efficient.", "Spin–orbit coupling, which is left out, narrows the least direct gap by 0.36 eV, and may move the onsets by as much. The absorption at 589 nm could then be much stronger. A solar cell's efficiency could be far from this one."]}, "run_times": {"this_property": ["HSE06 single point with band energies (6 atoms, 216 k-points, bands at 5 k-points): 12 s on 16 vCPUs (Intel Xeon).", "r²SCAN single point with independent-particle optics (6 atoms, 384 k-points, 192-point k-mesh for the optics, 51 bands, k·p interpolation between the k-points): 33 s on 4 vCPUs (Intel Xeon).", "r²SCAN single point with independent-particle optics (6 atoms, 384 k-points, 1 k-point for the optics, 19 empty bands): 11 s on 4 vCPUs (Intel Xeon).", "Together these used 6.1 vCPU-minutes."]}}